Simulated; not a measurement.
{"formula": "AgCuO2", "space_group": "C2/m", "property": "point defect", "of": {"defect": "Cl on O's site"}, "method": {"name": "HSE06 supercell at one k-point, with the atoms held where r²SCAN left them after a search in PBEsol, and corrected for its size", "program": "VASP 6.6.1, with our DFT code for the band gap and the permittivities, and pydefect 0.10.1 for the correction", "known_error": "Twenty donors' levels were 0.13 eV from measured ones on average, but the eight deeper than 0.1 eV were 0.3 off and the worst 1.2; those tests had no host whose gap r²SCAN closes."}, "notes": ["Charges from +3 to −1 were calculated, in a supercell of 80 atoms whose images lie 10.2 Å apart. There, at one mean-value k-point, away from Γ, VASP relaxed 15 defect structures with PBEsol, and then, with r²SCAN, the best at each charge that the defect held. A relaxation stops, often at its first step in the second functional, once it is predicted to gain under 4 meV more in the first or 8 meV in the second, and that gain is counted. One that runs out of steps may have up to 50 meV left. The size correction (after Kumagai and Oba) uses a static permittivity of 6 to 22 by axis, from our DFT code's perturbation theory with r²SCAN. That functional gives this crystal next to no gap, so the permittivity is a rough one, from a coarse k-mesh that avoids the points of high symmetry, and with the response to a field in HSE06.", "Only the nearest neighbours are listed, so longer bonds may be left out.", "The remaining notes are on the crystal's structure and ground state.", "A real form can lie above another if it is made at high pressure or temperature. DFT can also misrank two forms, as r²SCAN puts rutile above anatase, and hcp Co above bcc.", "r²SCAN binds monovalent Cu in oxides too weakly against divalent Cu and the metal, by about 0.1 eV for each Cu atom in our test against measurement. So it makes Cu₂O unstable against CuO and Cu, though the real one is stable."], "caution": "Some of these results are doubtful; see the notes after them.", "structure": {"cell": {"a": 6.18, "b": 2.781, "c": 5.909, "beta": 108.84}, "sites": [["Ag", "2a", 0, 0, 0], ["Cu", "2d", 0, 0.5, 0.5], ["O", "4i", 0.1324, 0, 0.7047]], "relaxed_in": "r²SCAN", "starting_structure": "a measured one from the Crystallography Open Database"}, "values": {"host_band_gap_eV": 0.89, "stable_charges": [1, 0], "transition_levels": [{"charges": "+1/0", "above_valence_band_eV": 0.0, "below_conduction_band_eV": 0.89}]}, "ground_state": {"method": "r²SCAN", "program": "our DFT code", "energy_above_hull_meV_per_atom": 28, "magnetic_order": "none"}, "notes_on_the_results": {"notes": ["VASP then ran HSE06 on two of the defect's structures and on the perfect cell, with the atoms held. Those are the states that were stable in r²SCAN or might become so, and the hybrid hasn't tested any other charge. The valence-band top is the perfect cell's highest level, moved by r²SCAN's step from its k-point to the true top, and the gap of 0.9 eV is HSE06's by our DFT code.", "As the Fermi level rises through the gap, the defect's charge goes from +1 to 0. (+1/0) lies 0.00 eV above the valence-band top and 0.89 eV below the conduction-band bottom. No negative state was found to be stable in the gap.", "Counting from the valence-band top, the study from r²SCAN's energies, in the same gap, has (+1/0) at 0.55 eV.", "At a charge of +1, it has 2 Cu at 2.23 Å and 1 Ag at 2.46 Å, where O had 2 Cu at 1.85 Å and 1 Ag at 2.15 Å, and lies 0.3 Å off the site. At a charge of 0, with one unpaired electron and 53% of the atoms' spin on two Cu, it has 2 Cu at 2.25 Å and 3 Ag at 2.45 to 2.73 Å, where O had 2 Cu at 1.85 Å and 3 Ag at 2.15 to 2.75 Å, and lies 0.3 Å off the site.", "At a charge of 0 a carrier has a wide orbital, which in so small a cell gains up to 0.14 eV too much by exchange with itself, so it may be bound that much less.", "At a charge of −1 the extra electrons spread widely from each of the search's usual starting structures that settled in PBEsol, whose conduction band lies too low. So four distorted starting structures were relaxed again at a k-point where that band lies 0.11 eV higher. None gave a settled structure with those electrons localised in the gap. A DX centre isn't ruled out.", "The level (+1/0) lies so near the valence-band top that the charge +1 may not be stable.", "In r²SCAN the crystal's bands meet or nearly do, so its step to the valence-band top is rough.", "The remaining notes are on the crystal's structure and ground state.", "The crystal lies 28 meV per atom above another structure of this formula, in space group P6_3/mmc.", "The ground state's bands, in r²SCAN, touch or overlap only slightly, and that functional can close a real gap."]}, "run_times": {"this_property": ["Our DFT code, r²SCAN single point (4 atoms, 192 k-points): 5 s on 4 vCPUs (AMD EPYC).", "Our DFT code, r²SCAN single point (4 atoms, 4,608 k-points): 12 s on 16 vCPUs (AMD EPYC).", "Our DFT code, HSE06 single point with band energies (4 atoms, 300 k-points, bands at 6 k-points): 68 s on 16 vCPUs (AMD EPYC).", "Our DFT code, HSE06 single point (4 atoms, 300 k-points): 33 s on 16 vCPUs (AMD EPYC).", "Our DFT code, r²SCAN single point with band energies (4 atoms, 432 k-points, bands at 4 k-points): 7 s on 4 vCPUs (AMD EPYC).", "Our DFT code, r²SCAN DFPT permittivity and Born charges with their ground state, stopped by an error (4 atoms, 192 k-points): 45 s on 16 vCPUs (AMD EPYC).", "Our DFT code, HSE06 DFPT permittivity and Born charges with their ground state (4 atoms, 192 k-points): 8.1 min on 16 vCPUs (AMD EPYC).", "Our DFT code, r²SCAN DFPT Γ-point phonons with their ground state (4 atoms, 192 k-points): 5.2 min on 4 vCPUs (AMD EPYC).", "pydefect, finite-size charge corrections, 16 runs: 2 to 4 s each on 4 vCPUs, summing to 38 s.", "Its runs, timed or not, include those on the perfect crystal, and the semilocal search for the defect's structures."]}}